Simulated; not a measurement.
{"formula": "Pb2Mn3O8", "space_group": "C2/m", "property": "relaxed structure and formation energy", "method": {"name": "r²SCAN+U+rVV10 (U = 1.7 eV on Mn)", "program": "dft", "known_error": "On oxides and halides with a U in our tests, it missed measured formation enthalpies by 0.03 eV per atom and volumes by 2% on average. Its competing phases and elements may have used any of our builds. Put on one zero, their energies agreed within 0.13 meV per atom in nine of ten, but about one magnetic run in fifty ended in another state."}, "notes": ["A learned potential took the relaxation's first steps, and DFT finished it. No distortion of lower symmetry was looked for, except any that an order of spins or orbitals brings, so the crystal may be unstable against one.", "The values with spin–orbit coupling rest on a further run, with no atom moved and the spins started along c. All the others leave it out. In our tests on four compounds of Pb, formation energies lay 0.12 eV per atom below measured enthalpies on average without the coupling, and 0.03 below with it.", "The hull is built from a list of measured and predicted phases of these elements, in the same method. Most of those were relaxed by a learned potential and then loosely by DFT, which in a few left the potential's cell as it was.", "The energies of the metals with a U, and of O₂, F₂ and Cl₂, each have a shift that is fitted to measured formation enthalpies.", "A label such as Mn1 counts that element's sites, in the structure's order.", "The formation energy is relative to fcc Pb, Mn's fitted energy and O₂'s fitted energy.", "Our list of phases has no other structure of this formula, so none was compared.", "In our tests on oxides, the gap in r²SCAN with a U missed measured ones by 0.5 eV on average, and was about as often too wide as too narrow.", "r²SCAN+U+rVV10 can choose the wrong magnetic order, or give one to a crystal that really has none."], "values": {"formation_energy_eV_per_atom": -1.722, "energy_above_hull_meV_per_atom": 0, "band_gap_eV": 1.3, "gap_is_direct": false, "least_direct_gap_eV": 1.42, "density_g_per_cm3": 6.96, "volume_Å3_per_atom": 12.99, "magnetic_order": "ferromagnetic", "kind_of_order_is_decided_in_this_method": true, "net_moment_μB_per_formula_unit": 9.0, "formation_energy_with_spin_orbit_eV_per_atom": -1.679, "band_gap_with_spin_orbit_eV": 1.27, "dimensions_of_bonding": 2, "is_polar": false, "nearest_neighbours_Å": {"Mn–O": 1.88, "Pb–O": 2.25}, "neighbours": {"Pb": "4 O (2 at 2.25, 1 at 2.30 and 1 at 2.83 Å) [PbO₃ trigonal pyramid; 2 more O at 3.05 Å]", "Mn1": "6 O (4 at 1.89 and 2 at 1.91 Å) [MnO₆ octahedron, angles 82 to 98°]", "Mn2": "6 O (2 at 1.88, 2 at 1.89 and 2 at 1.96 Å) [MnO₆ octahedron, angles 81 to 98°]", "O1": "3 Mn (1 at 1.91 and 2 at 1.96 Å) and 1 Pb at 2.83 Å", "O2": "2 Mn at 1.88 Å (99° apart) and 1 Pb at 2.30 Å", "O3": "2 Mn at 1.89 Å (100° apart) and 1 Pb at 2.25 Å"}, "shortest_distances_of_other_pairs_Å": {"Mn–Mn": 2.86, "Pb–Mn": 3.69, "Pb–Pb": 3.74}, "lowest_mixture_of_other_formulas": [{"formula": "PbMnO3", "space_group": "R-3", "share_of_atoms": 0.769, "formation_energy_eV_per_atom": -1.681, "structure_is_from": "Alexandria"}, {"formula": "MnO2", "space_group": "P4_2/mnm", "share_of_atoms": 0.231, "formation_energy_eV_per_atom": -1.849, "structure_is_from": "the Materials Project"}], "energy_above_that_mixture_meV_per_atom": -3}, "structure": {"cell": {"a": 12.397, "b": 5.797, "c": 4.986, "beta": 109.56}, "sites": [["Pb", "4i", 0.3003, 0, 0.8361], ["Mn", "2a", 0, 0, 0], ["Mn", "4h", 0, 0.2537, 0.5], ["O", "4i", 0.0842, 0, 0.3987], ["O", "4i", 0.4071, 0, 0.5381], ["O", "8j", 0.0861, 0.2269, 0.89]], "relaxed_in": "r²SCAN+U+rVV10 (U = 1.7 eV on Mn)", "before_relaxation": {"source": "a calculated one, made by putting other elements into a structure from the Materials Project or the Crystallography Open Database and relaxing it with the learned potential PET-OMat", "space_group": "C2/m", "cell": {"a": 12.242, "b": 5.952, "c": 5.122, "beta": 109.7}, "sites": [["Pb", "4i", 0.297, 0, 0.8356], ["Mn", "2a", 0, 0, 0], ["Mn", "4h", 0, 0.2539, 0.5], ["O", "4i", 0.086, 0, 0.3982], ["O", "4i", 0.4045, 0, 0.5342], ["O", "8j", 0.0897, 0.2238, 0.8885]]}}, "notes_on_the_results": {"notes": ["Through its 4 O, Pb shares corners with 9 Mn. Through its 6 O, each Mn shares edges with 4 Mn, and corners with 6 Pb.", "The strongest bonds, judged by their lengths, form layers, and the shortest contact between those is Pb–O at 2.83 Å.", "The relaxed crystal is itself among the listed phases, one from our own calculations.", "Occupations of the d shells' natural orbitals, out of 1 for each spin, with U = 1.7 eV on Mn: Mn1, majority 0.99 × 3, 0.50, 0.49 and minority 0.33, 0.32, 0.14, 0.11, 0.10; Mn2, majority 0.99 × 3, 0.50, 0.49 and minority 0.32, 0.31, 0.14, 0.13, 0.10.", "The band gap is indirect, from the zone-boundary point k = (1, 0, 0) to a point near k = (0.1, 0.39, −0.28). Both edges of the gap belong to the majority spin. The least direct gap within one spin lies at a point near k = (0.1, 0.39, −0.28). Here k is in the reciprocal axes of the conventional cell."]}, "run_times": {"relaxation_and_ground_state": ["r²SCAN+U+rVV10 single point, 17 runs: from 6 s (13 atoms, 48 k-points, light settings) to 31 s (26 atoms, 24 k-points, spin-polarised, light settings) on 4 vCPUs, summing to 4.4 min.", "r²SCAN+U+rVV10 single point (26 atoms, 24 k-points, spin-polarised, light settings): 6 s on 16 vCPUs (AMD EPYC).", "r²SCAN+U+rVV10 relaxation (13 atoms, 60 k-points, spin-polarised, 8 steps): 25 s on 4 vCPUs (Intel Xeon 6975P-C).", "r²SCAN+U+rVV10 relaxation, 2 runs (spin-polarised): 4 s (13 atoms, 240 k-points, 2 steps) and 9 s (52 atoms, 60 k-points, 5 steps) on one H100 GPU.", "r²SCAN+U+rVV10 relaxation (26 atoms, 120 k-points, spin-polarised, 4 steps): 32 s on 16 vCPUs (AMD EPYC).", "r²SCAN+U+rVV10 single point with band energies, 4 runs (13 atoms, spin-polarised): from 18 s (48 k-points, bands at 19 k-points) to 54 s (240 k-points, bands at 116 k-points) on 4 vCPUs, summing to 2.0 min.", "r²SCAN+U+rVV10+SOC single point with band energies (13 atoms, 48 k-points, bands at 19 k-points): 54 s on 4 vCPUs (Intel Xeon Platinum 8488C).", "Together these used 41 vCPU-minutes and 13 s of an H100."]}}